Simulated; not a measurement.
{"formula": "ScCrRh4In2", "space_group": "P4/mmm", "property": "Bader charges", "method": {"name": "r²SCAN, with Bader's analysis of the density", "program": "our DFT code", "known_error": "In our tests on over 100 crystals, our DFT code's and VASP's mean charges of an element differed by 0.01 e in the median, and by about 0.3 e at most, in perchlorates, where our DFT code's match a calculation with all the electrons."}, "notes": ["Sites are numbered by element in the order of the structure's list, and are given only where an element's atoms differ by 0.05 e or more.", "A Bader charge is not an oxidation state: in a salt it's usually smaller, and in an alloy it also counts how the atoms share the space.", "Our own script averages the atoms' charges, and gives any maximum of the density on a bond between two like atoms of a non-metal or metalloid to those atoms.", "Electrons between the atoms, as in an electride, count as an atom's unless the density has a maximum there.", "The remaining notes are on the crystal's structure and ground state.", "r²SCAN puts the magnetic metals Cr, Fe and Co too low in energy beside many of their compounds, so one that has been made can seem unstable, most of all where that element is among its competing phases.", "r²SCAN can give a metal moments that are too large, or that the real one lacks, and can choose the wrong order."], "values": {"mean_charges_e": {"Sc": 1.6, "Cr": 0.92, "Rh": -0.89, "In": 0.52}, "charges_of_unlike_sites_e": {"In1": 0.58, "In2": 0.46}, "mean_basin_volumes_Å3": {"Sc": 9.8, "Cr": 10.9, "Rh": 18.8, "In": 15.2}}, "structure": {"cell": {"a": 4.476, "c": 6.292}, "sites": [["Sc", "1a", 0, 0, 0], ["Cr", "1d", 0.5, 0.5, 0.5], ["Rh", "4i", 0, 0.5, 0.2576], ["In", "1b", 0, 0, 0.5], ["In", "1c", 0.5, 0.5, 0]], "relaxed_in": "r²SCAN", "starting_structure": "a calculated one from the Open Quantum Materials Database"}, "ground_state": {"method": "r²SCAN", "program": "our DFT code", "energy_above_hull_meV_per_atom": 3, "magnetic_order": "antiferromagnetic"}, "run_times": {"this_property": ["Our DFT code, r²SCAN single point with Bader charges (16 atoms, 336 k-points, spin-polarised): 37 s on 16 vCPUs (AMD EPYC)."]}}